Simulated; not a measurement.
{"formula": "AgBi2InS5", "space_group": "Cmc2_1", "property": "effective masses", "method": {"name": "r²SCAN without spin–orbit coupling or phonons, as the bare bands' conductivity masses, averaged over each edge's carriers at 300 K", "program": "The DFT code and BoltzTraP2 26.3.1", "known_error": "Without spin–orbit coupling, masses in compounds of Tl, Pb, Bi, Po or At can be far off, and in our tests on two lead chalcogenides were about four times the measured ones or more."}, "notes": ["A carrier's mass is the harmonic mean over directions.", "The distance to the next band is the least at one k-point, among the states within 0.1 eV of the edge.", "Spin–orbit coupling on its heavy atoms can change the masses markedly.", "Coordinates of k are in the reciprocal axes of the conventional cell.", "The remaining notes are on the crystal's structure and ground state.", "r²SCAN puts Cu's and Ag's filled d levels too high, so such a compound's gap is typically 0.6 to 1.1 eV too narrow, and can close.", "With spin–orbit coupling a gap in r²SCAN is usually too narrow, so it needn't be nearer the real one than the gap without."], "values": {"electron_mass_mₑ": 0.5, "electron_masses_by_direction_mₑ": {"along a": 0.21, "along c": 1.3, "along b": 2.3}, "electron_density_of_states_mass_mₑ": 1.1, "effective_density_of_conduction_states_at_300_K_per_cm3": 3.1e+19, "conduction_bottom_at": "near k = (0, 0.5, 0)", "distance_to_the_next_conduction_band_eV": 0.0, "hole_mass_mₑ": 1.2, "hole_masses_by_direction_mₑ": {"along a": 0.49, "along b": 3.6, "along c": 4.3}, "hole_density_of_states_mass_mₑ": 1.6, "effective_density_of_valence_states_at_300_K_per_cm3": 5.1e+19, "valence_top_at": "Γ", "distance_to_the_next_valence_band_eV": 0.0}, "structure": {"cell": {"a": 3.923, "b": 17.691, "c": 12.714}, "sites": [["Ag", "4a", 0, 0.0124, 0], ["Bi", "4a", 0, 0.347, 0.2778], ["Bi", "4a", 0, 0.4047, 0.7338], ["In", "4a", 0, 0.2937, 0.9828], ["S", "4a", 0, 0.0033, 0.6972], ["S", "4a", 0, 0.1453, 0.924], ["S", "4a", 0, 0.2064, 0.329], ["S", "4a", 0, 0.2192, 0.6136], ["S", "4a", 0, 0.4347, 0.9328]], "relaxed_in": "r²SCAN", "starting_structure": "a calculated one from the Alexandria database"}, "ground_state": {"method": "r²SCAN", "program": "dft", "energy_above_hull_meV_per_atom": 46, "magnetic_order": "none"}, "run_times": {"this_property": ["r²SCAN single point with band energies, 6 runs (18 atoms, 24 k-points): from 12 s (bands at 34 k-points) to 57 s (bands at 320 k-points) on 16 vCPUs (AMD EPYC), summing to 4.2 min.", "r²SCAN single point with band energies (18 atoms, 24 k-points, bands at 1 k-point): 15 s on 4 vCPUs (AMD EPYC).", "BoltzTraP2, band interpolation and Boltzmann transport (18 atoms, 6 bands, 593 irreducible k-points): 13 s on 4 vCPUs (Intel Xeon).", "Together these used 68 vCPU-minutes."]}}